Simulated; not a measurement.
{"formula": "Ca3Sb2Te2S4", "space_group": "R-3m", "property": "dielectric response", "method": {"name": "r²SCAN perturbation theory for the field, and r²SCAN+rVV10 finite displacements for the vibrations, at 0 K", "program": "dft", "known_error": "In our tests against measurements, in r²SCAN, electronic permittivities of main-group and closed-shell compounds were typically 4% too high (65 crystals), and static ones from 20 to 40 were 16% off (20, mostly measured at room temperature)."}, "notes": ["In our tests on crystals that have gaps under 1.5 eV and no Pb or Bi, the electronic permittivity was up to 40% off.", "The indices and the reflectance, at normal incidence, hold well below the gap and above the vibrations, and the polarisability is by Clausius and Mossotti's relation. A single permittivity is a mean over directions, and the single index and the reflectance follow from the mean electronic permittivity. The principal indices are listed lowest first, and the birefringence is their spread.", "Tensors have x along a and y in the plane of a and b, and a Born tensor is that of the atom at its site's listed position, with a row for each direction of the field. An element's sites are numbered in the structure's order.", "The listed frequencies are harmonic, at Γ and transverse, with each degenerate set given once. Stability away from Γ wasn't calculated.", "The values leave out spin–orbit coupling.", "The remaining notes are on the crystal's structure and ground state.", "The gap in r²SCAN+rVV10 is typically 20 to 30% too narrow, by our tests.", "With spin–orbit coupling a gap in r²SCAN+rVV10 is usually too narrow, so it needn't be nearer the real one than the gap without."], "caution": "Some of these results are doubtful; see the notes after them.", "values": {"static_permittivity": 36.8, "electronic_permittivity": 9.55, "ionic_permittivity": 27.3, "refractive_index": 3.09, "principal_refractive_indices": [2.604, 3.308, 3.308], "birefringence": 0.704, "reflectance_below_the_gap": 0.261, "electronic_polarisability_Å3_per_formula_unit": 51.0, "static_permittivity_tensor": [[48.6, 0, 0], [0, 48.6, 0], [0, 0, 13.3]], "electronic_permittivity_tensor": [[10.9, 0, 0], [0, 10.9, 0], [0, 0, 6.78]], "born_charges_e": [{"site": "Ca1", "mean": 2.7, "tensor": [[2.36, 0, 0], [0, 2.36, 0], [0, 0, 3.38]]}, {"site": "Ca2", "mean": 2.65, "tensor": [[2.39, 0, 0], [0, 2.39, 0], [0, 0, 3.17]]}, {"site": "Sb", "mean": 4.31, "tensor": [[5.61, 0, 0], [0, 5.61, 0], [0, 0, 1.7]]}, {"site": "Te", "mean": -1.68, "tensor": [[-2.31, 0, 0], [0, -2.31, 0], [0, 0, -0.43]]}, {"site": "S1", "mean": -3.88, "tensor": [[-4.42, 0, 0], [0, -4.42, 0], [0, 0, -2.79]]}, {"site": "S2", "mean": -2.74, "tensor": [[-2.44, 0, 0], [0, -2.44, 0], [0, 0, -3.35]]}], "infrared_active_frequencies_cm-1": [48, 87, 108, 139, 183, 197, 210, 224, 249, 304], "permittivity_that_each_adds": [13.3, 0.05, 7.97, 0.03, 0.0, 1.44, 1.13, 2.32, 0.92, 0.08], "other_optical_frequencies_cm-1": [25, 45, 87, 121, 146, 188, 198, 217, 261, 317], "highest_polar_longitudinal_frequency_cm-1": 335}, "structure": {"cell": {"a": 4.083, "c": 60.004}, "sites": [["Ca", "3a", 0, 0, 0], ["Ca", "6c", 0, 0, 0.2794], ["Sb", "6c", 0, 0, 0.4433], ["Te", "6c", 0, 0, 0.1939], ["S", "6c", 0, 0, 0.0804], ["S", "6c", 0, 0, 0.3603]], "relaxed_in": "r²SCAN+rVV10", "starting_structure": "a calculated one, made by putting other elements into a structure from the Materials Project or the Crystallography Open Database and relaxing it with the learned potential PET-OMat"}, "ground_state": {"method": "r²SCAN+rVV10", "program": "dft", "energy_above_hull_meV_per_atom": 31, "magnetic_order": "none"}, "notes_on_the_results": {"notes": ["The least direct gap is only 1.30 eV in r²SCAN+rVV10, whose gaps are usually too narrow, so the electronic permittivity and the figures that grow with it may be too large. In our tests r²SCAN's ε∞ was 7% above measurement in GaAs, but 29% in Cu₂O, whose band edge has d states.", "Of the 27.3 that the ions add to the mean permittivity, 13.3 comes from the vibration at 48 cm⁻¹ (kinetic energy 35% Ca, 30% S and 29% Sb), 7.97 from that at 108 cm⁻¹ (42% Te, 33% Sb, 14% S and 10% Ca) and 2.32 from that at 224 cm⁻¹ (57% S and 43% Ca). The polar vibrations' mean frequency, weighted by what each adds and taken over inverse squares, is 65 cm⁻¹.", "The lowest optical vibration's kinetic energy is 54% Sb and 40% Te, and the highest one's 53% S and 47% Ca.", "The structure's symmetry forbids piezoelectricity.", "The remaining notes are on the crystal's structure and ground state.", "The crystal's relaxation moved far from the starting structure."]}, "run_times": {"this_property": ["r²SCAN+rVV10 finite-difference Γ-point phonons with their ground state, 2 runs (11 atoms): 28 s (100 k-points) and 61 s (361 k-points) on 16 vCPUs (AMD EPYC).", "r²SCAN DFPT permittivity and Born charges with their ground state (11 atoms, 100 k-points, further k-points of its own for the field's response): 16 s on 16 vCPUs (AMD EPYC).", "Together these used 28 vCPU-minutes."]}}